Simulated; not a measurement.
{"formula": "Mn4Pd15Au", "space_group": "P4/mmm", "property": "relaxed structure and formation energy", "method": {"name": "r²SCAN", "program": "dft", "known_error": "On magnetic metals in our tests, it missed measured formation enthalpies by 0.08 eV per atom and volumes by 2% on average. Its competing phases and elements may have used any of our builds. Put on one zero, their energies agreed within 0.13 meV per atom in nine of ten, but about one magnetic run in fifty ended in another state."}, "notes": ["A learned potential took the relaxation's first steps, and DFT finished it. No distortion of lower symmetry was looked for, except any that an order of spins or orbitals brings, so the crystal may be unstable against one.", "The values with spin–orbit coupling rest on a further run, with no atom moved and the spins started along c. All the others leave it out.", "The hull is built from a list of measured and predicted phases of these elements, in the same method. Most of those were relaxed by a learned potential and then loosely by DFT, which in a few left the potential's cell as it was.", "In our tests the cohesive energies of 22 transition metals missed by 0.4 eV per atom on average, and a compound carries its elements' errors in proportion.", "The states at the Fermi level are averaged over about 0.1 eV.", "A label such as Mn1 counts that element's sites, in the structure's order.", "The formation energy is relative to antiferromagnetic δ-Mn (lower in r²SCAN than its usual form), fcc Pd (ferromagnetic in r²SCAN, unlike the real metal; the moments lower that metal by about 10 meV per Pd atom) and fcc Au.", "Our list of phases has no other structure of this formula, so none was compared.", "r²SCAN can give a metal moments that are too large, or that the real one lacks, and can choose the wrong order."], "caution": "Some of these results are doubtful; see the notes after them.", "values": {"formation_energy_eV_per_atom": -0.306, "energy_above_hull_meV_per_atom": 6, "cohesive_energy_eV_per_atom": 4.2, "band_gap_eV": 0.0, "states_at_fermi_level_per_eV_per_atom": 0.85, "unenhanced_sommerfeld_coefficient_mJ_per_K2_per_mol_of_atoms": 2.0, "density_g_per_cm3": 11.14, "volume_Å3_per_atom": 15.0, "magnetic_order": "antiferromagnetic", "kind_of_order_is_decided_in_this_method": false, "net_moment_μB_per_formula_unit": 0.0, "formation_energy_with_spin_orbit_eV_per_atom": -0.305, "band_gap_with_spin_orbit_eV": 0.0, "states_at_fermi_level_with_spin_orbit_per_eV_per_atom": 0.85, "dimensions_of_bonding": 3, "is_polar": false, "nearest_neighbours_Å": {"Mn–Pd": 2.74, "Pd–Pd": 2.75, "Pd–Au": 2.77}, "neighbours": {"Mn1 and Mn2": "12 Pd at 2.74 to 2.77 Å [cuboctahedron]", "Pd1": "4 Au at 2.77 Å and 8 Pd at 2.82 Å [cuboctahedron]", "Pd2, Pd3, Pd4 and Pd6": "4 Mn at 2.76 to 2.77 Å and 8 Pd at 2.75 to 2.77 Å [cuboctahedron]", "Pd5": "2 Mn at 2.74 Å, 8 Pd (2 at 2.75, 4 at 2.77 and 2 at 2.82 Å) and 2 Au at 2.82 Å [cuboctahedron]", "Au": "12 Pd (4 at 2.77 and 8 at 2.82 Å) [cuboctahedron]"}, "shortest_distances_of_other_pairs_Å": {"Mn–Mn": 3.88, "Au–Au": 3.91, "Mn–Au": 3.96}, "lowest_mixture_of_other_formulas": [{"formula": "MnPd5", "space_group": "Cmmm", "share_of_atoms": 0.45, "formation_energy_eV_per_atom": -0.261, "structure_is_by_analogy": true}, {"formula": "Mn3Pd11", "space_group": "Cmmm", "share_of_atoms": 0.35, "formation_energy_eV_per_atom": -0.321, "structure_is_from": "our own calculations"}, {"formula": "MnPd2Au", "space_group": "P4/mmm", "share_of_atoms": 0.2, "formation_energy_eV_per_atom": -0.409, "structure_is_from": "Alexandria"}], "energy_above_that_mixture_meV_per_atom": 6}, "structure": {"cell": {"a": 3.914, "c": 19.584}, "sites": [["Mn", "2g", 0, 0, 0.2021], ["Mn", "2g", 0, 0, 0.4009], ["Pd", "1c", 0.5, 0.5, 0], ["Pd", "2e", 0, 0.5, 0.5], ["Pd", "2h", 0.5, 0.5, 0.2028], ["Pd", "2h", 0.5, 0.5, 0.4007], ["Pd", "4i", 0, 0.5, 0.104], ["Pd", "4i", 0, 0.5, 0.3016], ["Au", "1a", 0, 0, 0]], "relaxed_in": "r²SCAN", "before_relaxation": {"source": "a guess, made by putting other elements into another crystal's structure, and relaxing or resizing it with learned potentials", "space_group": "P4/mmm", "cell": {"a": 3.917, "c": 19.608}, "sites": [["Mn", "2g", 0, 0, 0.2012], ["Mn", "2g", 0, 0, 0.4007], ["Pd", "1c", 0.5, 0.5, 0], ["Pd", "2e", 0, 0.5, 0.5], ["Pd", "2h", 0.5, 0.5, 0.2027], ["Pd", "2h", 0.5, 0.5, 0.4006], ["Pd", "4i", 0, 0.5, 0.1041], ["Pd", "4i", 0, 0.5, 0.3014], ["Au", "1a", 0, 0, 0]]}}, "notes_on_the_results": {"notes": ["The relaxed crystal is itself among the listed phases, one built by analogy with a form of Ti₄Pd₁₅Au.", "The magnetic order is undecided, since the lowest states are too close to rank with confidence."]}, "run_times": {"relaxation_and_ground_state": ["The learned potential PET-OMat, first guess at the structure, which DFT may not use (20 atoms): 11 s on 4 vCPUs (AMD EPYC).", "r²SCAN single point (20 atoms, 32 k-points, spin-polarised): 21 s on 4 vCPUs (Intel Xeon).", "r²SCAN single point, 35 runs (spin-polarised): from 10 s (20 atoms, 128 k-points, light settings) to 4.7 min (40 atoms, 392 k-points) on 16 vCPUs, summing to 30 min.", "r²SCAN relaxation, 2 runs (spin-polarised, 4 steps): 17 s (20 atoms, 128 k-points) and 99 s (40 atoms, 98 k-points) on 16 vCPUs.", "r²SCAN single point with band energies (40 atoms, 392 k-points, bands at 70 k-points, spin-polarised): 3.9 min on 16 vCPUs (Intel Xeon).", "r²SCAN single point with density of states (40 atoms, 64 k-points, 512-point k-mesh for the density of states, spin-polarised): 81 s on 16 vCPUs (AMD EPYC).", "r²SCAN+SOC single point with density of states (40 atoms, 64 k-points, 512-point k-mesh for the density of states): 8.1 min on 16 vCPUs (Intel Xeon).", "Together these used 12 vCPU-hours."]}}